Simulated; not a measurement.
{"formula": "BaGdAgPo3", "space_group": "Cmcm", "property": "relaxed structure and formation energy", "method": {"name": "r²SCAN+rVV10", "program": "our DFT code", "known_error": "On compounds with a large volume per atom in our tests, it missed measured formation enthalpies by 0.06 eV per atom and volumes by 1.7% on average."}, "notes": ["DFT took every step of the relaxation. No distortion of lower symmetry was looked for, except any that an order of spins or orbitals brings, so the crystal may be unstable against one.", "The values with spin–orbit coupling rest on a further run, with no atom moved and the spins started along c. All the others leave it out. In our tests on six compounds, our DFT code and VASP differed by 0.01 eV per atom on average in the coupling's effect on the formation energy.", "The hull is built from a list of measured and predicted phases of these elements, in the same method. Most of those were relaxed by a learned potential and then loosely by DFT, which in a few left the potential's cell as it was.", "In our tests the cohesive energies of 22 transition metals missed by 0.4 eV per atom on average, and a compound carries its elements' errors in proportion.", "Without spin–orbit coupling, which lowers free atoms of Tl, Pb, Bi and Po, the cohesive energy is too high.", "The density takes Po's mass number as 209.", "A label such as Po1 counts that element's sites, in the structure's order.", "Our list of phases has no other structure of this formula, so none was compared.", "Nearly all the compounds of Po from which the hull is built are copies of like elements' compounds, so a missing competing phase is likelier than usual.", "Polonium has no stable isotope, so this crystal is radioactive.", "Its gap is called direct or indirect in the zone of the magnetic cell, which is twice as large as the crystal's primitive cell and folds its bands.", "Its band edges weren't searched for again with spin–orbit coupling, so its gap with that may be too wide. Its two gaps alone don't show whether spin–orbit coupling has inverted the bands.", "Without spin–orbit coupling, the gap in r²SCAN+rVV10 of a compound of Pb, Bi or Po can be far wider than the real one, as it is in PbTe and Bi₂Te₃.", "With spin–orbit coupling a gap in r²SCAN+rVV10 is usually too narrow, unless the bands are inverted, so it needn't be nearer the real one than the gap without.", "r²SCAN+rVV10 can choose the wrong magnetic order, or give one to a crystal that really has none."], "caution": "Some of these results are doubtful; see the notes after them.", "structure": {"cell": {"a": 4.612, "b": 15.275, "c": 11.734}, "sites": [["Ba", "4c", 0, 0.2416, 0.25], ["Gd", "4a", 0, 0, 0], ["Ag", "4c", 0, 0.533, 0.25], ["Po", "4c", 0, 0.9181, 0.25], ["Po", "8f", 0, 0.3579, 0.5505]], "relaxed_in": "r²SCAN+rVV10", "before_relaxation": {"source": "a guess, made by putting other elements into another crystal's structure, with its cell estimated from like compounds, by learned potentials and a fit to DFT's volumes", "space_group": "Cmcm", "cell": {"a": 4.657, "b": 15.588, "c": 11.83}, "sites": [["Ba", "4c", 0, 0.2459, 0.25], ["Gd", "4a", 0, 0, 0], ["Ag", "4c", 0, 0.5284, 0.25], ["Po", "4c", 0, 0.9196, 0.25], ["Po", "8f", 0, 0.3626, 0.555]]}}, "values": {"formation_energy_eV_per_atom": -1.22, "energy_above_hull_meV_per_atom": 0, "cohesive_energy_eV_per_atom": 4.06, "band_gap_eV": 0.89, "gap_is_direct": false, "least_direct_gap_eV": 1.21, "density_g_per_cm3": 8.27, "volume_Å3_per_atom": 34.44, "magnetic_order": "antiferromagnetic", "kind_of_order_is_decided_in_this_method": false, "net_moment_μB_per_formula_unit": 0.0, "formation_energy_with_spin_orbit_eV_per_atom": -1.122, "band_gap_with_spin_orbit_eV": 0.28, "dimensions_of_bonding": 3, "is_polar": false, "nearest_neighbours_Å": {"Ag–Po": 2.87, "Gd–Po": 3.19, "Ba–Po": 3.55}, "neighbours": {"Ba": "8 Po (2 at 3.55, 4 at 3.62 and 2 at 3.95 Å) and 2 Ag at 3.93 Å", "Gd": "6 Po (2 at 3.19 and 4 at 3.22 Å) and 4 Ag at 3.77 Å", "Ag": "4 Po (2 at 2.87 and 2 at 2.90 Å), 4 Gd at 3.77 Å and 2 Ba at 3.93 Å", "Po1": "2 Ag at 2.90 Å (105° apart), 2 Gd at 3.19 Å and 2 Ba at 3.55 Å", "Po2": "1 Ag at 2.87 Å, 2 Gd at 3.22 Å and 3 Ba (2 at 3.62 and 1 at 3.95 Å)"}, "lowest_mixture_of_other_formulas": [{"formula": "BaGd2Po4", "space_group": "Pnma", "share_of_atoms": 0.389, "formation_energy_eV_per_atom": -1.496, "structure_is_by_analogy": true}, {"formula": "BaPo", "space_group": "Fm-3m", "share_of_atoms": 0.222, "formation_energy_eV_per_atom": -1.865, "structure_is_by_analogy": true}, {"formula": "GdPo3", "space_group": "Cmcm", "share_of_atoms": 0.222, "formation_energy_eV_per_atom": -0.871, "structure_is_by_analogy": true}, {"formula": "Ag", "share_of_atoms": 0.167}], "energy_above_that_mixture_meV_per_atom": -30}, "notes_on_the_results": {"notes": ["The lowest orders that were compared lie within 1 meV per magnetic atom of each other, so in this method the crystal would order only below about 10 K, if at all, unless other pairs of spins couple more strongly.", "The formation energy is relative to bcc Ba, ferromagnetic hcp Gd, fcc Ag and simple cubic Po.", "The relaxed crystal is itself among the listed phases, one built by analogy with a form of BaYAgTe₃.", "The magnetic order is undecided, since the lowest states are too close to rank with confidence.", "The gap depends on the order: in r²SCAN+rVV10 and on the same k-points, another state, with a net moment of 7.0 μB per formula unit, has a gap that is 0.28 eV narrower."]}, "run_times": {"relaxation_and_ground_state": ["Our DFT code, r²SCAN+rVV10 single point, 3 runs (12 atoms, spin-polarised): from 66 s (48 k-points, light settings) to 2.4 min (24 k-points) on 4 vCPUs (Intel Xeon), summing to 4.6 min.", "Our DFT code, r²SCAN+rVV10 single point, 10 runs (spin-polarised): from 19 s (12 atoms, 48 k-points, light settings) to 2.9 min (24 atoms, 48 k-points) on 16 vCPUs, summing to 14 min.", "Our DFT code, r²SCAN+rVV10 relaxation (12 atoms, 40 k-points, spin-polarised, 16 steps): 7.2 min on 16 vCPUs (Intel Xeon).", "Our DFT code, r²SCAN+rVV10 single point with band energies, 4 runs (24 atoms, spin-polarised): from 99 s (20 k-points, bands at 14 k-points) to 9.5 min (48 k-points, bands at 86 k-points) on 16 vCPUs, summing to 20 min.", "Our DFT code, r²SCAN+rVV10+SOC single point with band energies (24 atoms, 20 k-points, bands at 14 k-points): 23 min on 16 vCPUs (Intel Xeon).", "Together these used 17 vCPU-hours."]}}